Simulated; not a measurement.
{"formula": "Hf2Ru5B4", "space_group": "Pbam", "property": "relaxed structure and formation energy", "method": {"name": "r²SCAN", "program": "dft", "known_error": "On alloys and other crystals with few anions or none in our tests, it missed measured formation enthalpies by 0.05 eV per atom and volumes by 1.5% on average. Its competing phases and elements may have used any of our builds. Put on one zero, their energies agreed within 0.13 meV per atom in nine of ten, but about one magnetic run in fifty ended in another state."}, "notes": ["A learned potential took the relaxation's first steps, and DFT finished it. No distortion of lower symmetry was looked for, except any that an order of spins or orbitals brings, so the crystal may be unstable against one.", "The values with spin–orbit coupling rest on a further run, with no atom moved. All the others leave it out.", "The hull is built from a list of measured and predicted phases of these elements, in the same method. Most of those were relaxed by a learned potential and then loosely by DFT, which in a few left the potential's cell as it was.", "In our tests the cohesive energies of 22 transition metals missed by 0.4 eV per atom on average, and a compound carries its elements' errors in proportion.", "The states at the Fermi level are averaged over about 0.1 eV.", "A label such as Ru1 counts that element's sites, in the structure's order.", "The formation energy is relative to hcp Hf, hcp Ru and α-rhombohedral B.", "Our list of phases has no other structure of this formula, so none was compared."], "values": {"formation_energy_eV_per_atom": -0.624, "energy_above_hull_meV_per_atom": 0, "cohesive_energy_eV_per_atom": 6.89, "band_gap_eV": 0.0, "states_at_fermi_level_per_eV_per_atom": 0.41, "unenhanced_sommerfeld_coefficient_mJ_per_K2_per_mol_of_atoms": 0.97, "density_g_per_cm3": 11.6, "volume_Å3_per_atom": 11.78, "magnetic_order": "none", "formation_energy_with_spin_orbit_eV_per_atom": -0.625, "band_gap_with_spin_orbit_eV": 0.0, "states_at_fermi_level_with_spin_orbit_per_eV_per_atom": 0.41, "dimensions_of_bonding": 3, "is_polar": false, "nearest_neighbours_Å": {"B–B": 1.72, "Ru–B": 2.15, "Hf–Ru": 2.7}, "neighbours": {"Hf": "10 Ru at 2.70 to 3.08 Å, 5 B at 2.70 to 2.89 Å and 2 Hf at 3.00 Å", "Ru1": "4 B at 2.20 Å, 6 Ru (2 at 2.73, 2 at 2.86 and 2 at 3.00 Å) and 4 Hf at 2.75 Å", "Ru2": "4 B (2 at 2.15 and 2 at 2.27 Å), 4 Hf (2 at 2.70 and 2 at 2.81 Å) and 6 Ru at 2.73 to 3.00 Å", "Ru3": "6 B (2 at 2.20, 2 at 2.41 and 2 at 2.43 Å), 6 Ru at 2.86 to 3.00 Å and 4 Hf (2 at 2.98 and 2 at 3.08 Å)", "B1": "1 B at 1.72 Å, 6 Ru (2 at 2.15, 2 at 2.41 and 2 at 2.43 Å) and 2 Hf at 2.84 and 2.89 Å", "B2": "6 Ru (4 at 2.20 and 2 at 2.27 Å) and 3 Hf (1 at 2.70, 1 at 2.79 and 1 at 2.84 Å)"}, "lowest_mixture_of_other_formulas": [{"formula": "Hf3Ru5B2", "space_group": "P4/mbm", "share_of_atoms": 0.505, "formation_energy_eV_per_atom": -0.73, "structure_is_by_analogy": true}, {"formula": "RuB", "space_group": "P-6m2", "share_of_atoms": 0.404, "formation_energy_eV_per_atom": -0.356, "structure_is_by_analogy": true}, {"formula": "HfB2", "space_group": "P6/mmm", "share_of_atoms": 0.091, "formation_energy_eV_per_atom": -1.07, "structure_is_from": "the Materials Project"}], "energy_above_that_mixture_meV_per_atom": -14}, "structure": {"cell": {"a": 8.819, "b": 9.812, "c": 2.996}, "sites": [["Hf", "4g", 0.1666, 0.1815, 0], ["Ru", "2b", 0, 0, 0.5], ["Ru", "4h", 0.0851, 0.7326, 0.5], ["Ru", "4h", 0.1814, 0.4436, 0.5], ["B", "4g", 0.0305, 0.5834, 0], ["B", "4g", 0.1433, 0.8978, 0]], "relaxed_in": "r²SCAN", "before_relaxation": {"source": "a guess, made by putting other elements into another crystal's structure, and relaxing or resizing it with learned potentials", "space_group": "Pbam", "cell": {"a": 8.766, "b": 9.749, "c": 3.028}, "sites": [["Hf", "4g", 0.1667, 0.1807, 0], ["Ru", "2b", 0, 0, 0.5], ["Ru", "4h", 0.0842, 0.7315, 0.5], ["Ru", "4h", 0.1831, 0.4445, 0.5], ["B", "4g", 0.03, 0.5831, 0], ["B", "4g", 0.1436, 0.8977, 0]]}}, "notes_on_the_results": {"notes": ["The relaxed crystal is itself among the listed phases, one built by analogy with a form of Sc₂Ru₅B₄.", "No lower state came from starting with parallel or opposed spins. The first, coarse run had moments, which died in the relaxation."]}, "run_times": {"relaxation_and_ground_state": ["The learned potential PET-MAD, first guess at the structure, which DFT may not use (22 atoms): 12 s on 4 vCPUs (Intel Xeon).", "r²SCAN single point, 2 runs (22 atoms): 21 s (120 k-points, light settings) and 28 s (40 k-points, spin-polarised) on 4 vCPUs (Intel Xeon).", "r²SCAN single point, 9 runs: from 10 s (22 atoms, 120 k-points, spin-polarised, light settings) to 42 s (44 atoms, 60 k-points, spin-polarised, light settings) on 16 vCPUs, summing to 3.3 min.", "r²SCAN relaxation, 3 runs (22 atoms): from 34 s (352 k-points, 4 steps) to 49 s (162 k-points, spin-polarised, 7 steps) on 16 vCPUs, summing to 2.1 min.", "r²SCAN single point with band energies (22 atoms, 180 k-points, bands at 183 k-points): 40 s on 16 vCPUs (Intel Xeon).", "r²SCAN single point with density of states (22 atoms, 108 k-points, 864-point k-mesh for the density of states): 16 s on 16 vCPUs (AMD EPYC).", "r²SCAN+SOC single point with density of states (22 atoms, 108 k-points, 864-point k-mesh for the density of states): 75 s on 16 vCPUs (Intel Xeon).", "Together these used 2.1 vCPU-hours."]}}